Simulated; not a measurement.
{"formula": "MgCrP2O7", "space_group": "P2_1/c", "property": "band gap", "method": {"name": "HSE06, without phonons or spin–orbit coupling", "program": "dft", "known_error": "In our tests on 44 magnetic insulators of 3d metals, HSE06 missed the measured gap, mostly an edge of absorption, by 0.7 eV on average, and was usually too wide."}, "notes": ["HSE06's band edges were sought on its k-mesh, at points where the ground state's bands lie at or near their edges, and where its own levels pointed to a narrower gap. So a place that symmetry doesn't fix is usually taken from those bands, and is only rough.", "Excitations within a partly filled d shell can absorb light far below this gap.", "Coordinates of k are in the reciprocal axes of the conventional cell.", "The remaining notes are on the crystal's structure and ground state.", "r²SCAN+U can choose the wrong magnetic order, or give one to a crystal that really has none."], "structure": {"cell": {"a": 7.008, "b": 8.312, "c": 9.265, "beta": 109.88}, "sites": [["Mg", "4e", 0.1875, 0.0676, 0.3143], ["Cr", "4e", 0.2595, 0.0623, 0.8886], ["P", "4e", 0.0403, 0.7273, 0.9722], ["P", "4e", 0.4302, 0.7428, 0.2492], ["O", "4e", -0.0025, 0.5878, 0.8621], ["O", "4e", 0.0445, 0.6116, 0.3919], ["O", "4e", 0.1105, 0.2413, 0.4409], ["O", "4e", 0.2576, 0.6881, 0.0917], ["O", "4e", 0.3727, 0.5978, 0.7965], ["O", "4e", 0.3787, 0.2487, 0.2961], ["O", "4e", 0.4476, 0.6096, 0.3654]], "relaxed_in": "r²SCAN+U (U = 1 eV on Cr)", "starting_structure": "a calculated one from the Materials Project"}, "values": {"band_gap_eV": 4.12, "gap_type": "indirect, but nearly direct", "valence_top_at": "near k = (0.2, 0, 0.2)", "conduction_bottom_at": "zone-boundary point k = (0.5, 0, −0.5)", "least_direct_gap_eV": 4.13, "least_direct_gap_at": "zone-boundary point k = (0.5, 0, 0)", "sizes_of_the_largest_moments_within_atomic_spheres_μB": {"Cr": 3.14}}, "ground_state": {"method": "r²SCAN+U", "program": "dft", "energy_above_hull_meV_per_atom": 39, "band_gap_eV": 2.18, "magnetic_order": "antiferromagnetic"}, "notes_on_the_results": {"notes": ["The remaining notes are on the crystal's structure and ground state.", "Another structure of this formula, one from the Materials Project in space group P-1, lies 28 meV per atom below the crystal."]}, "run_times": {"this_property": ["HSE06 single point with band energies (44 atoms, 20 k-points, bands at 7 k-points, spin-polarised): 2.7 min on 32 vCPUs (Intel Xeon)."]}}